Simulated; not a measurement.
{"formula": "LaPd3", "space_group": "Pm-3m", "property": "surface energy and work function", "of": {"face": "(1 1 0)", "terminations": ["LaPd, with 2 Pd at 1.48 Å beneath it as cut", "2 Pd, with LaPd at 1.48 Å beneath it as cut"]}, "method": {"name": "r²SCAN on a slab", "program": "dft", "known_error": "In our r²SCAN tests, work functions were 0.2 eV too low on average and up to 0.7 (37 faces of 16 crystals), and five elements' mean surface energies within 21% of measurement; compounds' are untested."}, "notes": ["The surface stress is rough: in our test on one face of a metal, it went from 0.8 to 1.9 N/m with the mesh and the thickness.", "The cut breaks 24.0 La–Pd (2.97 Å) and 24.0 Pd–Pd (2.97 Å) bonds per nm², for the two new faces together.", "The slab's two sides differ, so its energy and stress are their means, and any pair of numbers is in the order of the terminations.", "The slab is bare and stoichiometric. A learned potential (PET-OMat) chose its cut and starting positions, from which r²SCAN relaxed it, with its middle held. A reconstruction may have been missed, and no other thickness was tried."], "caution": "The crystal's structure or ground state is in some doubt; see the notes after the results.", "values": {"mean_surface_energy_J_per_m2": 1.43, "work_function_eV": [2.59, 4.15], "mean_tensile_surface_stress_averaged_over_directions_N_per_m": 0.8, "outer_atoms_move_out_from_slab_middle_A": [{"La": -0.03, "Pd": -0.18}, {"Pd": -0.27}]}, "structure": {"cell": {"a": 4.201}, "sites": [["La", "1a", 0, 0, 0], ["Pd", "3c", 0, 0.5, 0.5]], "relaxed_in": "r²SCAN", "starting_structure": "a measured one from the Crystallography Open Database", "slab": {"atoms": 20, "thickness_A": 14.9, "surface_cell": {"a": 4.2, "b": 5.94, "gamma": 90.0}}}, "ground_state": {"method": "r²SCAN", "program": "dft", "energy_above_hull_meV_per_atom": 0, "magnetic_order": "none"}, "notes_on_the_results": {"notes": ["Another cut of this face gives 1.35 J/m².", "The remaining notes are on the crystal's structure and ground state.", "Learned potentials relaxed some other structures of this formula and put them higher, and DFT didn't calculate them, so one may still be lower."]}, "run_times": {"this_property": ["The learned potential PET-OMat, first guess at the structure, which DFT may not use (4 atoms): 7 s on 4 vCPUs (AMD EPYC).", "The learned potential PET-OMat, screening and relaxations of candidate slabs, 3 runs (at most 112 atoms): from 26 s (1 face) to 87 s (8 faces) on 16 vCPUs (AMD EPYC), summing to 2.4 min.", "r²SCAN relaxation in a fixed cell, 5 runs (cell with vacuum): from 17 s (24 atoms, 49 k-points, 4 steps) to 49 s (40 atoms, 35 k-points, 4 steps) on 16 vCPUs (AMD EPYC), summing to 2.8 min.", "r²SCAN single point, 4 runs (cell with vacuum): from 18 s (24 atoms, 100 k-points) to 73 s (32 atoms, 100 k-points) on 16 vCPUs (AMD EPYC), summing to 3.5 min.", "r²SCAN single point, 6 runs: from 14 s (4 atoms, 2,704 k-points) to 62 s (8 atoms, 1,540 k-points) on 4 vCPUs (AMD EPYC), summing to 4.0 min.", "Together these used 2.6 vCPU-hours.", "These runs were for 5 cuts of its faces together."]}}